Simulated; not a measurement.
{"formula": "ZrO2", "space_group": "P2_1/c", "property": "point defect", "of": {"defect": "Cl on O's site", "site": ["O", "4e", 0.4311, 0.1671, 0.6554]}, "method": {"name": "r²SCAN supercell at one k-point, searched from several starting structures in PBEsol, relaxed in VASP, given its energies by single points in our DFT code, corrected for its size, and set against HSE06's band edges", "program": "VASP 6.6.1 for the supercells' structures, with our DFT code for their energies, our DFT code for the band edges and the permittivity, and pydefect 0.10.1 for the correction", "known_error": "Twenty donors' levels were 0.15 eV from measured ones on average, but the seven deeper than 0.1 eV were 0.4 off and the worst 1.4; formation energies were 0.5 eV off for Schottky and Frenkel pairs, nearly all in halides, and a like calculation of neutral oxygen vacancies was 0.8 eV off. All those tests but the oxygen vacancies' had VASP's energies for the supercells, and not our DFT code's. The cells weren't relaxed again in our DFT code, which would usually change the energies only slightly. A capture's relaxation and emission peak are more sensitive to that."}, "notes": ["Charges from +1 to −1 were calculated, in a supercell of 72 atoms whose images lie 9.6 Å apart. There, at one mean-value k-point, away from Γ, VASP relaxed twelve defect structures with PBEsol, and then, with r²SCAN, the best at each charge that the defect held. A relaxation stops, often at its first step in the second functional, once it is predicted to gain under 4 meV more in the first or 8 meV in the second, and that gain is counted. One that runs out of steps may have up to 50 meV left. The size correction (after Kumagai and Oba) uses a static permittivity of 17 to 23 by axis. Of two sites it is on the one that is lowest at a charge of +1, by 0.71 eV in PBEsol. Its other charges were started only there, and on another site its levels may differ.", "The remaining notes are on the crystal's structure and ground state.", "The gap in r²SCAN is typically 20 to 30% too narrow, by our tests."], "caution": "Some of these results are doubtful; see the notes after them.", "values": {"host_band_gap_eV": 5.21, "stable_charges": [1, 0, -1], "transition_levels": [{"charges": "+1/0", "above_valence_band_eV": 4.79, "below_conduction_band_eV": 0.41, "kind": "electron localised at the defect"}, {"charges": "0/-1", "above_valence_band_eV": null, "below_conduction_band_eV": null}], "formation_energy_with_fermi_level_at_valence_band_top_eV": {"+1": -2.0, "0": 2.8, "-1": 8.0}, "formation_energy_with_fermi_level_in_mid_gap_eV": 0.61, "growth_for_these_energies": {"favours_the_defect": "most", "chemical_potentials_from_elements_at_0_K_eV": {"Cl": -2.75, "O": -5.42}, "in_equilibrium_with": ["solid ZrCl₂ from the Materials Project"]}, "unpaired_electrons": {"+1": 0, "0": 1, "-1": 0}, "capture_of_a_carrier": {"charge_before": 0, "captures": "hole", "zero_phonon_line_eV": 4.8, "relaxation_energy_eV": 0.73, "mean_phonon_energy_meV": 67, "huang_rhys_factor": 11.0, "classical_barrier_to_nonradiative_capture_eV": 5.62, "emission_peak_if_radiative_eV": 4.06, "emission_width_at_300_K_eV": 0.56}}, "structure": {"cell": {"a": 5.154, "b": 5.226, "c": 5.331, "beta": 99.41}, "sites": [["Zr", "4e", 0.2239, 0.0421, 0.2903], ["O", "4e", 0.0503, 0.7573, 0.0222], ["O", "4e", 0.4311, 0.1671, 0.6554]], "relaxed_in": "r²SCAN", "starting_structure": "a calculated one from the Open Quantum Materials Database"}, "ground_state": {"method": "r²SCAN", "program": "our DFT code", "energy_above_hull_meV_per_atom": 0, "magnetic_order": "none"}, "notes_on_the_results": {"notes": ["Aligned by the mean electrostatic potential, HSE06's valence-band top lies 0.70 eV below r²SCAN's, and its conduction-band bottom 0.36 eV above r²SCAN's, whose gap is 4.15 eV with the supercell's settings. Unless it is said below, a deep level stays put while those edges move, so its depth changes by that edge's shift.", "The formation energies and levels are from single points in our DFT code with r²SCAN, at the same k-point, on the structures that VASP relaxed: the perfect cell's and the defect's at charges of +1, 0 and −1, and also as the trapped electron distorts it. The elements' energies are our DFT code's too, as the chemical potentials are. The structures, the spins, the orbitals that decide which states count and the relaxation that follows a capture are VASP's. So are r²SCAN's own gap and band edges above, and the energy by which the perfect crystal traps a carrier, which therefore compares only roughly with the energies here.", "At the level (+1/0) the electron is localised on a single Zr (one with 1 Cl and 6 O neighbours). Its energy is taken from the orbital that it fills, in the distorted cell with that orbital empty, since r²SCAN would spread it out, and moves with the conduction-band bottom from r²SCAN to HSE06. The level (0/−1) isn't settled, since if the localised electron comes out too deep, it comes out too near the conduction band. The crossing (+1/−1) doesn't depend on that, and lies 5.00 eV above the valence-band top.", "At a charge of +1, it has 3 Zr at 2.43 to 2.64 Å and 6 O at 2.63 to 2.95 Å, where O had 3 Zr at 2.05 to 2.16 Å and 4 O at 2.55 to 2.97 Å, and lies 0.7 Å off the site. At a charge of −1, it has 4 Zr at 2.40 to 2.85 Å and 5 O at 2.54 to 2.85 Å, where O had 3 Zr at 2.05 to 2.16 Å and 2 O at 2.59 to 2.96 Å, and lies 1.0 Å off the site. At a charge of 0 the defect has the localised electron. 53% of its orbital is on one Zr, with 14% on another Zr nearby. The first Zr's 6 bonds to O, of 2.04 to 2.33 Å, change by between −0.02 and +0.09 Å, and its bond to Cl, of 2.43 Å, shortens by 0.02 Å.", "At a charge of 0 the defect can capture a hole from the valence-band top, which frees 4.80 eV. The atoms then move, by 1.6 amu^½ Å in mass-weighted distance, and give 0.73 eV to phonons, so the emission peaks at 4.06 eV. Of that relaxation, 0.30 eV is the correction for the cell's size, mostly for the ions' polarisation beyond it. The motion and its forces are only those within the cell. By the forces that set off that motion, the phonons' mean energy is 67 meV, and so the Huang–Rhys factor is 11. That makes the band 0.52 eV wide at half its height in the cold, and 0.56 eV at 300 K. The two states' parabolas cross 5.6 eV up, which is the classical barrier to capture without light. Any error in HSE06's gap passes into these energies. Stiff modes rule the phonons' mean energy, so the Huang–Rhys factor is a lower bound. The hole is taken from its band's edge, though by this method it first traps itself in this crystal, by 0.36 eV, which would lower the zero-phonon line by as much. In our tests in GaN, this method's emission peaks were 0.15 to 0.9 eV too low.", "These numbers aren't settled, and are only for information. Counted from the valence-band top, the runs put the level (0/−1) at 5.21 eV.", "Cl₂ and O₂ are taken as no richer than at 1000 K and 1 bar, and all else is at 0 K. With the Fermi level less than 2.00 eV above the valence-band top its energy is below zero, so it would form until it had pushed the Fermi level back. The supercell's shape and volume were held, and the strain around this Cl reaches its images, so the formation energies may be too high or too low.", "The charge 0 is stable by only 0.21 eV, which is within this method's error, so it may not be stable at all. Only the nearest neighbours are listed, so longer bonds may be left out. HSE06 often makes so wide a gap too narrow, by a few tenths of an eV or, in the widest, by over 2 eV, so levels may lie further from one edge or both than is given, and one just inside the true gap may be missed. The edges' error also passes into the formation energies of charged states, and of those with a shallow or localised carrier.", "The remaining notes are on the crystal's structure and ground state.", "The crystal's relaxation moved far from the starting structure."]}, "run_times": {"this_property": ["Our DFT code, r²SCAN single point (12 atoms, 72 k-points): 22 s on 4 vCPUs (Intel Xeon).", "Our DFT code, HSE06 single point with band energies (12 atoms, 40 k-points, bands at 3 k-points): 31 s on 16 vCPUs (AMD EPYC).", "Our DFT code, r²SCAN single point with band energies (12 atoms, 126 k-points, bands at 4 k-points): 12 s on 4 vCPUs (Intel Xeon).", "Our DFT code, r²SCAN DFPT Γ-point phonons, permittivity and Born charges with their ground state (12 atoms, 72 k-points, further k-points of its own for the field's response): 23 s on 16 vCPUs (AMD EPYC).", "pydefect, finite-size charge corrections, 18 runs: 2 to 5 s each on 4 vCPUs (AMD EPYC), summing to 50 s.", "Our DFT code, r²SCAN single point, 5 runs (72 atoms, 1 k-point): from 20 s (charged cell) to 50 s on 4 vCPUs (Intel Xeon), summing to 2.6 min.", "Our DFT code, r²SCAN single point with band energies (12 atoms, 126 k-points, bands at 16 k-points): 18 s on 4 vCPUs (Intel Xeon).", "Its runs, timed or not, include those on the perfect crystal, and any on an element, but not those behind its hull of competing phases."]}}